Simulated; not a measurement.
{"formula": "CrO2", "space_group": "P4_2/mnm", "property": "surface energy and work function", "of": {"face": "(1 1 0)", "termination": "O, with Cr2O2 at 1.23 Å beneath it as cut"}, "method": {"name": "r²SCAN on a slab", "program": "dft", "known_error": "In our r²SCAN tests on four faces of Fe and Ni, work functions were 0.25 to 1.0 eV too low, and Fe's mean surface energy matched measurement; other magnets' are untested."}, "notes": ["The slab was started in the crystal's magnetic order, and no other was tried at the face.", "The surface stress is rough: in our test on one face of a metal, it went from 0.8 to 1.9 N/m with the mesh and the thickness.", "The moments are sizes, for each element's outermost atoms, however deep those lie. Each is within a sphere whose radius is about 0.4 of its atom's shortest bond, so a change in that bond at the face changes the value by that alone.", "The cut breaks 11.0 Cr–O (1.88 Å) bonds per nm², for the two new faces together.", "The slab's atoms weren't shaken in DFT, so any distortion that orders the orbitals at the face may have been missed. In our tests with a U on six faces whose ions have a choice of orbitals, shaking lowered two surface energies, by 12 and 23%.", "The slab is bare and stoichiometric. A learned potential (PET-OMat) chose its cut and starting positions, from which r²SCAN relaxed it. A reconstruction may have been missed, and no other thickness was tried.", "The remaining notes are on the crystal's structure and ground state.", "Without a U, r²SCAN can turn an insulating oxide or halide with moments into a metal.", "r²SCAN can give a metal moments that are too large, or that the real one lacks, and can choose the wrong order."], "caution": "Some of these results are doubtful; see the notes after them.", "values": {"surface_energy_J_per_m2": 1.1, "work_function_eV": 6.18, "tensile_surface_stress_averaged_over_directions_N_per_m": 1.6, "outer_atoms_move_out_from_slab_middle_A": {"O": 0.0}, "moment_within_spheres_of_topmost_atoms_μB": {"Cr": 1.71}, "their_moment_within_spheres_in_the_crystal_μB": {"Cr": 1.83}}, "structure": {"cell": {"a": 4.403, "c": 2.913}, "sites": [["Cr", "2a", 0, 0, 0], ["O", "4f", 0.3027, 0.3027, 0]], "relaxed_in": "r²SCAN", "starting_structure": "a measured one from the Crystallography Open Database", "slab": {"atoms": 24, "thickness_A": 12.5, "surface_cell": {"a": 2.91, "b": 6.23, "gamma": 90.0}}}, "ground_state": {"method": "r²SCAN", "program": "dft", "energy_above_hull_meV_per_atom": 0, "magnetic_order": "ferromagnetic"}, "notes_on_the_results": {"notes": ["In r²SCAN+U (U = 1 eV on Cr) the crystal is a metal. Here it's relaxed and cut without the U, which our slabs keep only for closed shells, or for magnets with a clear gap. The slab's d or f electrons may still have settled in other orbitals than the crystal's, which isn't checked directly."]}, "run_times": {"this_property": ["The learned potential PET-OMat, first guess at the structure, which DFT may not use (6 atoms): 17 s on 4 vCPUs (Intel Xeon).", "The learned potential PET-OMat, screening and relaxations of candidate slabs, 3 runs (at most 96 atoms): from 27 s (1 face) to 5.7 min (13 faces) on 16 vCPUs (AMD EPYC), summing to 6.6 min.", "r²SCAN relaxation in a fixed cell, 3 runs (spin-polarised, cell with vacuum): from 35 s (24 atoms, 78 k-points, 5 steps) to 6.1 min (48 atoms, 36 k-points, 9 steps) on 16 vCPUs (AMD EPYC), summing to 7.3 min.", "r²SCAN single point, 6 runs (spin-polarised): from 11 s (6 atoms, 3,705 k-points) to 4.8 min (48 atoms, 78 k-points, cell with vacuum) on 16 vCPUs (AMD EPYC), summing to 6.9 min.", "Together these used 5.6 vCPU-hours.", "These runs were for 3 cuts of its faces together."]}}